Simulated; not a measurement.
{"formula": "SrLa2HfO6", "space_group": "R3", "property": "spin–orbit splittings at the band edges", "method": {"name": "r²SCAN with spin–orbit coupling", "program": "dft", "known_error": "In our tests on 11 semiconductors with no atom heavier than tellurium, r²SCAN's split-off energies were typically 5% under the measured ones (in Carrier and Wei, arXiv:cond-mat/0403409), while its gaps are usually too narrow, and its spin splittings have had only one test against measurement (Sakano et al., arXiv:1205.3005)."}, "notes": ["The bands, and so the gap, were made self-consistent with spin–orbit coupling, with no atom moved.", "Coordinates of k are in the reciprocal axes of the conventional cell.", "The remaining notes are on the crystal's structure and ground state.", "The gap in r²SCAN is typically 20 to 30% too narrow, by our tests."], "structure": {"cell": {"a": 6.019, "c": 15.192}, "sites": [["Sr", "3a", 0, 0, 0], ["La", "3a", 0, 0, 0.228], ["La", "3a", 0, 0, 0.7294], ["Hf", "3a", 0, 0, 0.5098], ["O", "9b", 0.0538, 0.3409, 0.1129], ["O", "9b", 0.0648, 0.6626, 0.2699]], "relaxed_in": "r²SCAN", "starting_structure": "a calculated one from the Alexandria database"}, "values": {"r²SCAN_gap_without_the_coupling_eV": 4.72, "r²SCAN_gap_with_the_coupling_eV": 4.71, "valence_top_at": "near k = (0.54, −0.46, 0.63)", "conduction_bottom_at": "Γ", "valence_spin_splitting_meV": 21, "conduction_spin_splitting_meV": 0, "conduction_spin_splitting_coefficient_α_eV_Å": 0.06}, "ground_state": {"method": "r²SCAN", "program": "dft", "energy_above_hull_meV_per_atom": 75, "magnetic_order": "none"}, "notes_on_the_results": {"notes": ["Without the coupling, neither edge is a threefold level that lies clear of the other bands, so no split-off energy is given.", "Spins at the valence edge: the band's two branches lie 21 meV apart. The edge lies 0.178 Å⁻¹ from the zone-boundary point k = (0, 0.5, 1), where time reversal makes them meet, and 29 meV higher than the band there. That is more than the splitting, so the edge has been moved by something else, and no linear coefficient describes it. Close to that point the band's branches part by 2αk, with α of 0.13 eV Å roughly along [3 0 1], 0.07 along [1 −2 −1], and next to nothing at right angles to both, which doesn't count as the edge's.", "Spins at the conduction edge: the band's two branches lie within 1 meV of each other. Near Γ they part by 2αk, with a linear coefficient α of 0.06 eV Å across [0 0 1] and next to nothing along it. The spins circle round the point at right angles to k, in Rashba's pattern. Their component along any one axis makes up at most 48% of their squared length, with each direction of k weighted by its splitting squared. Rashba's pattern makes up 94% of the spins' squared length, with the same weights."]}, "run_times": {"this_property": ["r²SCAN+SOC single point with band energies (10 atoms, 4×4×4 k-mesh, with a search for the band edges over many further k-points): 22 s on 16 vCPUs (AMD EPYC)."]}}